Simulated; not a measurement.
{"formula": "FeAgZn2", "space_group": "P4/mmm", "property": "electric field gradients and quadrupole couplings", "method": {"name": "r²SCAN", "program": "dft", "known_error": "In our tests on 74 crystals, none a known magnet or with a U, 83 quadrupole couplings lay typically 10% from the measured ones, but small ones can be far off, and in four salts with nearly degenerate d orbitals Fe's Mössbauer splittings were mostly 1.6 to 3 times too large."}, "notes": ["The gradients are for atoms at rest. Vzz is the tensor's principal value of largest size. A coupling is the size of eQVzz/h, for the isotope's tabulated quadrupole moment Q (Stone, IAEA, INDC(NDS)-0833, 2021).", "The gradients are those of the magnetic state, whose order, uneven filling of the orbitals or slight distortion can give a site a gradient or an asymmetry that the structure's symmetry forbids. Where it makes a site's atoms differ, the largest is given. An NQR line leaves out the hyperfine field of that order, which would split it.", "The remaining notes are on the crystal's structure and ground state.", "r²SCAN puts the magnetic metals Cr, Fe and Co too low in energy beside many of their compounds, so one that has been made can seem unstable, most of all where that element is among its competing phases.", "r²SCAN can give a metal moments that are too large, or that the real one lacks, and can choose the wrong order."], "caution": "Some of these results are doubtful; see the notes after them.", "values": {"sites": {"Fe": {"Vzz_1e21_V_per_m2": 3.92, "asymmetry": 0.0}, "Ag": {"Vzz_1e21_V_per_m2": 4.12, "asymmetry": 0.0}, "Zn": {"Vzz_1e21_V_per_m2": -1.16, "asymmetry": 0.0, "Vzz_axis": "along c", "isotope": "67Zn", "quadrupole_coupling_size_MHz": 3.42, "highest_NQR_line_MHz": 1.03}}}, "structure": {"cell": {"a": 2.707, "c": 7.708}, "sites": [["Fe", "1a", 0, 0, 0], ["Ag", "1b", 0, 0, 0.5], ["Zn", "2h", 0.5, 0.5, 0.232]], "relaxed_in": "r²SCAN", "starting_structure": "a calculated one from the Alexandria database"}, "ground_state": {"method": "r²SCAN", "program": "dft", "energy_above_hull_meV_per_atom": 52, "magnetic_order": "antiferromagnetic"}, "notes_on_the_results": {"notes": ["At Fe and Ag, a coarser mesh of k-points may change the gradient by up to a quarter, or by 0.04 × 10²¹ V/m² where it is small."]}, "run_times": {"this_property": ["r²SCAN single point with electric field gradients, 2 runs (8 atoms, spin-polarised): 25 s (1,734 k-points) and 34 s (3,528 k-points) on 16 vCPUs (AMD EPYC)."]}}